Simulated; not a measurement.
{"material": "TiN(001) on NiGe(011) (MnP structure)", "family": "metal films on silicides and a germanide", "design": {"metal": "TiN(001)", "substrate": "NiGe(011)"}, "interface": "TiN(001) on NiGe(011) (MnP structure)", "metal_structure": "rock salt", "model": "A clean film on a clean face, at 0 K. It is strained to a common cell with at least six of its atoms to a layer, and never to a smaller one or a multiple of that, even where the two lattices match, so it usually meets the face at many different sites. The work of adhesion is the work to part them, or twice the metal's surface energy if that is less. The contact angle follows from it by the Young–Dupré equation.", "method": "r²SCAN+rVV10 with PAW at 450 eV, in the DFT code. The learned potential PET-MAD searched for the face's reconstruction and the film's placing, and DFT relaxed the lowest that it found, with the ceramic's lower half held and the film's outer layers rigid. There is no dipole correction. Each material's crystal and surface energy, and an insulator's band edges, were calculated once beforehand, and aren't among this design's timed runs.", "check_against_measurements": {"summary": "No measurement of wetting was found for these crystals, so the values are unchecked. On insulating oxides and halides, the same method's changes were 0.73 J/m² off, against 0.84 for predicting none.", "properties": {}}, "warnings": ["The film is perfectly ordered, and none of its elements is let gather at a face. Its contact angle is only formal."], "work_of_adhesion_J_per_m2": 1.37, "work_to_part_J_per_m2": 1.37, "work_to_part_before_sides_relax_J_per_m2": 1.78, "work_to_part_by_PET_MAD_J_per_m2": 0.77, "given_back_as_sides_relax_J_per_m2": {"film": 0.34, "ceramic": 0.07}, "contact_angle_degrees": 103, "metal_surface_energy_J_per_m2": 1.78, "ceramic_surface_energy_mean_of_both_faces_J_per_m2": 1.6, "first_layer_above_highest_ceramic_atom_angstrom": 2.11, "first_layer_to_nearest_ceramic_atom": {"N–Ge": {"least_angstrom": 2.06, "mean_angstrom": 2.83, "film_atoms": 8, "film_atoms_near_the_least": 2, "near_means_within_angstrom": 0.35}, "N–Ni": {"least_angstrom": 2.93, "mean_angstrom": 3.31, "film_atoms": 8, "film_atoms_near_the_least": 2, "near_means_within_angstrom": 0.35}, "Ti–Ge": {"least_angstrom": 2.63, "mean_angstrom": 2.85, "film_atoms": 8, "film_atoms_near_the_least": 6, "near_means_within_angstrom": 0.35}, "Ti–Ni": {"least_angstrom": 3.04, "mean_angstrom": 3.32, "film_atoms": 8, "film_atoms_near_the_least": 5, "near_means_within_angstrom": 0.35}}, "in_the_top_angstrom_of_a_cell_of_the_bare_face": "2 Ge and 2 Ni", "area_angstrom2": 71.3, "film_principal_strains": [0.0645, -0.0622], "angle_as_laid_between_film_shortest_in_plane_bond_and_face_shortest_repeat_degrees": 11.9, "k_mesh": [4, 3, 1], "crystals": ["NiGe is indexed in Pnma, with a = 5.301 Å, b = 3.433 Å, c = 5.782 Å, as DFT relaxed it. It started from the Crystallography Open Database's entry 9008935, which PET-MAD relaxed first."], "structure_relaxed_by_PET_MAD": {"cell_angstrom": [[0.0, 6.724, 0.0], [-10.602, 0.0, 0.0], [0.0, 0.0, 27.308]], "elements": ["Ge", "Ge", "Ge", "Ge", "Ni", "Ni", "Ni", "Ni", "Ni", "Ni", "Ni", "Ni", "Ge", "Ge", "Ge", "Ge", "Ge", "Ge", "Ge", "Ge", "Ni", "Ni", "Ni", "Ni", "Ni", "Ni", "Ni", "Ni", "Ge", "Ge", "Ge", "Ge", "Ge", "Ge", "Ge", "Ge", "Ni", "Ni", "Ni", "Ni", "Ni", "Ni", "Ni", "Ni", "Ge", "Ge", "Ge", "Ge", "Ti", "Ti", "Ti", "Ti", "Ti", "Ti", "Ti", "Ti", "N", "N", "N", "N", "N", "N", "N", "N", "Ti", "Ti", "Ti", "Ti", "Ti", "Ti", "Ti", "Ti", "N", "N", "N", "N", "N", "N", "N", "N", "Ti", "Ti", "Ti", "Ti", "Ti", "Ti", "Ti", "Ti", "N", "N", "N", "N", "N", "N", "N", "N", "Ti", "Ti", "Ti", "Ti", "Ti", "Ti", "Ti", "Ti", "N", "N", "N", "N", "N", "N", "N", "N"], "positions_angstrom": [[-0.943, 6.198, 5.501], [-6.244, 6.198, 5.501], [-1.707, 2.836, 5.5], [-7.008, 2.836, 5.5], [-5.33, 1.479, 6.398], [-0.029, 1.479, 6.398], [-2.621, 4.841, 6.398], [-7.922, 4.841, 6.398], [-0.074, 4.187, 6.594], [-5.375, 4.187, 6.594], [-2.576, 0.824, 6.593], [-7.877, 0.824, 6.593], [-4.301, 6.178, 7.316], [-9.602, 6.178, 7.316], [-3.65, 2.815, 7.316], [-8.951, 2.815, 7.316], [-1.036, 1.02, 8.42], [-6.336, 1.02, 8.42], [-1.615, 4.382, 8.421], [-6.916, 4.382, 8.421], [-5.272, 2.991, 9.187], [-10.573, 2.991, 9.187], [-2.679, 6.353, 9.187], [-7.98, 6.353, 9.187], [-0.011, 5.826, 9.531], [-5.331, 5.82, 9.518], [-2.626, 2.458, 9.502], [-7.929, 2.472, 9.523], [-4.251, 1.048, 10.305], [-9.537, 1.049, 10.323], [-3.697, 4.41, 10.298], [-9.036, 4.387, 10.432], [-1.005, 2.7, 11.359], [-6.371, 2.7, 11.375], [-1.601, 6.044, 11.372], [-6.955, 6.039, 11.366], [-5.258, 4.669, 12.115], [-10.557, 4.65, 12.38], [-2.712, 1.339, 12.136], [-8.006, 1.318, 12.222], [-10.615, 0.676, 12.379], [-5.304, 0.654, 12.337], [-2.622, 4.051, 12.328], [-7.978, 4.074, 12.552], [-4.362, 2.713, 13.107], [-9.69, 2.592, 13.286], [-3.596, 6.035, 13.118], [-8.884, 6.166, 13.29], [-10.675, 6.878, 15.478], [-9.274, 4.404, 15.448], [-7.874, 8.656, 15.484], [-14.58, 7.761, 15.343], [-13.251, 5.238, 15.516], [-11.954, 9.464, 15.523], [-17.2, 6.072, 15.528], [-15.902, 10.287, 15.52], [-8.615, 6.516, 15.387], [-7.26, 3.99, 15.468], [-16.574, 8.148, 15.493], [-12.578, 7.384, 15.49], [-11.282, 4.828, 15.482], [-9.926, 9.041, 15.378], [-15.281, 5.616, 15.532], [-13.87, 9.907, 15.531], [-9.923, 9.041, 17.554], [-8.63, 6.497, 17.557], [-7.294, 3.974, 17.584], [-13.914, 9.859, 17.598], [-12.598, 7.347, 17.572], [-11.257, 4.836, 17.582], [-16.556, 8.184, 17.576], [-15.237, 5.673, 17.596], [-10.6, 6.935, 17.536], [-9.272, 4.408, 17.54], [-7.948, 8.605, 17.537], [-14.574, 7.767, 17.529], [-13.25, 5.254, 17.572], [-11.913, 9.452, 17.55], [-17.236, 6.084, 17.553], [-15.898, 10.281, 17.571], [-10.597, 6.931, 19.695], [-9.272, 4.41, 19.695], [-7.947, 8.612, 19.695], [-14.573, 7.772, 19.695], [-13.247, 5.25, 19.695], [-11.922, 9.453, 19.695], [-17.223, 6.091, 19.695], [-15.898, 10.293, 19.695], [-8.609, 6.511, 19.696], [-7.284, 3.989, 19.696], [-16.56, 8.192, 19.696], [-12.585, 7.351, 19.696], [-11.26, 4.83, 19.696], [-9.934, 9.032, 19.696], [-15.235, 5.67, 19.696], [-13.91, 9.873, 19.696], [-9.934, 9.032, 21.808], [-8.609, 6.511, 21.808], [-7.284, 3.989, 21.808], [-13.91, 9.873, 21.808], [-12.585, 7.351, 21.808], [-11.26, 4.83, 21.808], [-16.56, 8.192, 21.808], [-15.235, 5.67, 21.808], [-10.597, 6.931, 21.808], [-9.272, 4.41, 21.808], [-7.947, 8.612, 21.808], [-14.573, 7.772, 21.808], [-13.247, 5.25, 21.808], [-11.922, 9.453, 21.808], [-17.223, 6.091, 21.808], [-15.898, 10.293, 21.808]]}, "structure_relaxed_by_DFT": {"cell_angstrom": [[0.0, 6.724, 0.0], [-10.602, 0.0, 0.0], [0.0, 0.0, 27.308]], "elements": ["Ge", "Ge", "Ge", "Ge", "Ni", "Ni", "Ni", "Ni", "Ni", "Ni", "Ni", "Ni", "Ge", "Ge", "Ge", "Ge", "Ge", "Ge", "Ge", "Ge", "Ni", "Ni", "Ni", "Ni", "Ni", "Ni", "Ni", "Ni", "Ge", "Ge", "Ge", "Ge", "Ge", "Ge", "Ge", "Ge", "Ni", "Ni", "Ni", "Ni", "Ni", "Ni", "Ni", "Ni", "Ge", "Ge", "Ge", "Ge", "Ti", "Ti", "Ti", "Ti", "Ti", "Ti", "Ti", "Ti", "N", "N", "N", "N", "N", "N", "N", "N", "Ti", "Ti", "Ti", "Ti", "Ti", "Ti", "Ti", "Ti", "N", "N", "N", "N", "N", "N", "N", "N", "Ti", "Ti", "Ti", "Ti", "Ti", "Ti", "Ti", "Ti", "N", "N", "N", "N", "N", "N", "N", "N", "Ti", "Ti", "Ti", "Ti", "Ti", "Ti", "Ti", "Ti", "N", "N", "N", "N", "N", "N", "N", "N"], "positions_angstrom": [[-0.943, 6.198, 5.501], [-6.244, 6.198, 5.501], [-1.707, 2.836, 5.5], [-7.008, 2.836, 5.5], [-5.33, 1.479, 6.398], [-0.029, 1.479, 6.398], [-2.621, 4.841, 6.398], [-7.922, 4.841, 6.398], [-0.074, 4.187, 6.594], [-5.375, 4.187, 6.594], [-2.576, 0.824, 6.593], [-7.877, 0.824, 6.593], [-4.301, 6.178, 7.316], [-9.602, 6.178, 7.316], [-3.65, 2.815, 7.316], [-8.951, 2.815, 7.316], [-1.036, 1.02, 8.42], [-6.336, 1.02, 8.42], [-1.615, 4.382, 8.421], [-6.916, 4.382, 8.421], [-5.272, 2.991, 9.187], [-10.573, 2.991, 9.187], [-2.679, 6.353, 9.187], [-7.98, 6.353, 9.187], [-0.012, 5.8, 9.512], [-5.338, 5.802, 9.508], [-2.621, 2.442, 9.487], [-7.93, 2.445, 9.517], [-4.262, 1.041, 10.28], [-9.559, 1.034, 10.317], [-3.684, 4.405, 10.295], [-9.011, 4.384, 10.401], [-0.993, 2.662, 11.378], [-6.365, 2.673, 11.387], [-1.61, 6.003, 11.375], [-6.972, 6.003, 11.395], [-5.27, 4.627, 12.144], [-10.542, 4.611, 12.343], [-2.707, 1.297, 12.118], [-7.994, 1.287, 12.23], [-10.627, 0.642, 12.384], [-5.307, 0.614, 12.314], [-2.609, 4.02, 12.34], [-7.996, 4.04, 12.545], [-4.344, 2.66, 13.067], [-9.682, 2.553, 13.272], [-3.607, 6.007, 13.09], [-8.898, 6.136, 13.27], [-10.694, 6.802, 15.369], [-9.268, 4.396, 15.397], [-7.848, 8.706, 15.388], [-14.578, 7.759, 15.283], [-13.254, 5.233, 15.409], [-11.953, 9.459, 15.394], [-17.195, 6.047, 15.404], [-15.881, 10.272, 15.416], [-8.614, 6.514, 15.304], [-7.256, 3.972, 15.38], [-16.578, 8.14, 15.424], [-12.573, 7.368, 15.412], [-11.277, 4.821, 15.386], [-9.916, 9.027, 15.304], [-15.271, 5.604, 15.451], [-13.874, 9.892, 15.461], [-9.915, 9.042, 17.444], [-8.63, 6.48, 17.437], [-7.281, 3.968, 17.495], [-13.912, 9.838, 17.496], [-12.586, 7.336, 17.49], [-11.258, 4.824, 17.495], [-16.555, 8.17, 17.493], [-15.224, 5.682, 17.494], [-10.598, 6.925, 17.44], [-9.268, 4.398, 17.46], [-7.943, 8.593, 17.446], [-14.571, 7.756, 17.433], [-13.248, 5.237, 17.479], [-11.912, 9.441, 17.44], [-17.231, 6.074, 17.442], [-15.894, 10.276, 17.473], [-10.595, 6.92, 19.597], [-9.27, 4.398, 19.597], [-7.945, 8.601, 19.597], [-14.571, 7.76, 19.597], [-13.246, 5.239, 19.597], [-11.92, 9.441, 19.597], [-17.221, 6.079, 19.597], [-15.896, 10.282, 19.597], [-8.607, 6.499, 19.597], [-7.282, 3.978, 19.597], [-16.559, 8.18, 19.597], [-12.583, 7.34, 19.597], [-11.258, 4.818, 19.597], [-9.933, 9.021, 19.597], [-15.233, 5.659, 19.597], [-13.908, 9.862, 19.597], [-9.933, 9.021, 21.71], [-8.607, 6.499, 21.71], [-7.282, 3.978, 21.71], [-13.908, 9.862, 21.71], [-12.583, 7.34, 21.71], [-11.258, 4.818, 21.71], [-16.559, 8.18, 21.71], [-15.233, 5.659, 21.71], [-10.595, 6.92, 21.71], [-9.27, 4.398, 21.71], [-7.945, 8.601, 21.71], [-14.571, 7.76, 21.71], [-13.246, 5.239, 21.71], [-11.92, 9.441, 21.71], [-17.221, 6.079, 21.71], [-15.896, 10.282, 21.71]]}, "run_times": ["search of a film's placings with PET-MAD (112 atoms): 106 s on 16 vCPUs (AMD EPYC).", "r²SCAN+rVV10 relaxation of a slab, 5 runs (48 to 112 atoms): 57 to 237 s each on 16 vCPUs (AMD EPYC)."]}